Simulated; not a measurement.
{"material": "amorphous Nd₀.₆Sc₀.₄O₁.₅ on GaN", "family": "amorphous insulators on GaN and silicon carbide", "design": {"channel": "GaN", "host": "Nd", "guest": "Sc", "share": 0.4, "nitrogen": 0}, "what": "one cell of amorphous Nd₀.₆Sc₀.₄O₁.₅", "formula": "Nd24Sc16O60", "method": "Quenched from the melt with the learned potential PET-MAD, which also gave the vibrations, and relaxed with its cell in r²SCAN (our DFT code). The gap with vibrations is from one snapshot, so its difference from the gap at rest is noisy. A gap is at Γ. It passes over one filled level for every 20 anions, and up to as many empty ones that are spread over fewer than ten atoms. The optical permittivity is from r²SCAN in VASP.", "check_against_measurements": {"summary": "Barriers for holes were compared with 18 photoemission values from three groups, mostly of simple oxides on GaN. A change of insulator within one group's values was 0.63 eV off, against 1.03 eV for predicting no change, but among the metal oxides alone it was hardly better than predicting no change. Barriers for electrons failed the same check (1.6 eV off, no better than no change), and oxynitrides, the interface's own dipole and the other properties are unchecked.", "properties": {"barrier for holes": {"bar": "missed, with an error in a change of 0.63 eV, where 0.5 was allowed and predicting no change gives 1.03", "least_change_taken_as_resolved": "0.65 eV"}}, "failed": {"barrier for electrons": "an error in a change of 1.63 eV, against a bar of 0.50 and 1.60 for predicting no change"}}, "known_limit": "Against 12 measured cases on GaN and SiC, ten of this method's conduction edges were within about 0.8 eV, as often high as low. MgO's was about 3 eV too low, and that of an oxide of Al and Ti 1.5 eV too high. So a change in the barrier for electrons between insulators was no better than predicting none. Where our DFT code holds a lanthanide's 4f shell in the core, it uses pslibrary's PAW files with an added f projector. That projector was set by agreement with VASP, so a repeat in VASP isn't wholly independent.", "caveats": ["The learned potential treated Nd as La. DFT has Nd with its 4f shell in the core, so the edges leave out any 4f levels.", "By our own rule, a cell is partly crystallised if its cations' strongest Bragg peak is over half a perfect crystal's. Glassy ones have 0.15 to 0.4 of it, and some lie between.", "The hybrid's gaps of these glasses can miss those of real films by about 2 eV either way. Silica's is 9.9 eV against a measured 8.9 (Afanas'ev and Stesmans, 2000), and MgO's barriers on GaN are 2.3 eV for holes and 0.1 for electrons, against a measured 1.2 and 2.8 (Supardan and colleagues, 2019)."], "quench_ps": 13.8, "partly_crystallised": false, "density_g_cm3": 5.14, "optical_permittivity_zz": 3.749, "gap_ev": {"r2scan": 3.632, "hse06": 4.551, "dielectric_dependent_pbe0": 5.428, "dielectric_dependent_pbe0_with_vibrations": 5.335}, "cations": {"Nd": {"anions_around": 6.375, "median_bond_angstrom": 2.401}, "Sc": {"anions_around": 5.188, "median_bond_angstrom": 2.075}}, "largest_force_left_ev_angstrom": 0.039, "structure_from_learned_potential": {"lattice_angstrom": [[12.01, 0.0, 0.0], [0.0, 12.01, 0.0], [0.0, 0.0, 12.01]], "sites_fractional": [["O", 0.5604, 0.0923, 0.2564], ["Nd", 0.9292, 0.5744, 0.6306], ["Nd", 0.2454, 0.3665, 0.3188], ["O", 0.2048, 0.0986, 0.9092], ["Nd", 0.2357, 0.0848, 0.6195], ["O", 0.0384, 0.9, 0.4666], ["Sc", 0.9072, 0.1718, 0.6069], ["Nd", 0.3465, 0.8438, 0.1107], ["O", 0.3316, 0.0272, 0.1735], ["Sc", 0.4381, 0.7474, 0.6342], ["Nd", 0.2554, 0.619, 0.83], ["O", 0.8694, 0.1034, 0.4606], ["O", 0.5214, 0.8489, 0.1983], ["O", 0.2817, 0.2676, 0.7336], ["O", 0.5518, 0.6762, 0.524], ["Nd", 0.0405, 0.0732, 0.3673], ["O", 0.0817, 0.5022, 0.5425], ["O", 0.1389, 0.2041, 0.2184], ["Nd", 0.9384, 0.7725, 0.3571], ["O", 0.1413, 0.6958, 0.4375], ["O", 0.2827, 0.3936, 0.5292], ["Nd", 0.8153, 0.7242, 0.8683], ["O", 0.3132, 0.5698, 0.3718], ["O", 0.9632, 0.6058, 0.9943], ["O", 0.3927, 0.0282, 0.7439], ["O", 0.6639, 0.3353, 0.1869], ["O", 0.3454, 0.4978, 0.9443], ["O", 0.3776, 0.8207, 0.4971], ["O", 0.5655, 0.8552, 0.6795], ["Nd", 0.4535, 0.1439, 0.8848], ["Sc", 0.9673, 0.5522, 0.1547], ["Sc", 0.0365, 0.0655, 0.9028], ["O", 0.4029, 0.7691, 0.8036], ["O", 0.5904, 0.5765, 0.1269], ["O", 0.3683, 0.2286, 0.327], ["O", 0.0758, 0.4356, 0.2119], ["Sc", 0.3952, 0.3027, 0.6191], ["O", 0.3449, 0.6594, 0.1673], ["Nd", 0.7007, 0.7704, 0.1466], ["Sc", 0.5586, 0.0064, 0.1138], ["O", 0.0496, 0.2763, 0.9869], ["O", 0.8961, 0.1638, 0.1796], ["O", 0.9918, 0.6996, 0.7551], ["Sc", 0.208, 0.8519, 0.4687], ["Nd", 0.0513, 0.789, 0.0219], ["O", 0.371, 0.4217, 0.1845], ["Sc", 0.2328, 0.5681, 0.5173], ["Nd", 0.2298, 0.3292, 0.9219], ["Nd", 0.4568, 0.7127, 0.3567], ["O", 0.8738, 0.73, 0.5397], ["Nd", 0.6927, 0.807, 0.5418], ["Sc", 0.2061, 0.6689, 0.281], ["O", 0.2271, 0.0213, 0.4393], ["Nd", 0.9939, 0.8731, 0.6662], ["O", 0.9614, 0.0749, 0.7365], ["O", 0.7498, 0.1545, 0.6782], ["Sc", 0.7219, 0.4827, 0.1664], ["Sc", 0.5456, 0.869, 0.8496], ["O", 0.5306, 0.276, 0.715], ["O", 0.0682, 0.0021, 0.069], ["O", 0.5723, 0.1566, 0.0345], ["O", 0.8235, 0.6064, 0.2246], ["Sc", 0.2159, 0.1113, 0.0956], ["Nd", 0.4819, 0.2633, 0.179], ["O", 0.0586, 0.6915, 0.2018], ["O", 0.9066, 0.3414, 0.6556], ["Nd", 0.5628, 0.0646, 0.6381], ["O", 0.3392, 0.2232, 0.0367], ["Nd", 0.7127, 0.3503, 0.7209], ["Nd", 0.7351, 0.0276, 0.3366], ["Sc", 0.0101, 0.2889, 0.149], ["Nd", 0.9342, 0.4338, 0.9005], ["Nd", 0.1141, 0.349, 0.6403], ["Nd", 0.2648, 0.9119, 0.8348], ["O", 0.6223, 0.0277, 0.8298], ["O", 0.7397, 0.8216, 0.3463], ["O", 0.8698, 0.4115, 0.0955], ["O", 0.6048, 0.9819, 0.4731], ["Nd", 0.4059, 0.0439, 0.366], ["O", 0.6463, 0.7774, 0.9429], ["O", 0.7726, 0.3162, 0.8866], ["Sc", 0.8953, 0.9949, 0.1101], ["O", 0.0744, 0.1826, 0.5455], ["O", 0.8076, 0.8808, 0.7447], ["O", 0.8039, 0.5398, 0.7819], ["O", 0.4048, 0.1551, 0.5477], ["Nd", 0.7569, 0.22, 0.051], ["O", 0.3155, 0.6222, 0.648], ["O", 0.4505, 0.9531, 0.9729], ["O", 0.8662, 0.8285, 0.0453], ["O", 0.8672, 0.0704, 0.9512], ["Sc", 0.7904, 0.0383, 0.8026], ["O", 0.1955, 0.8951, 0.6457], ["O", 0.1171, 0.456, 0.8128], ["Sc", 0.4229, 0.5408, 0.0906], ["O", 0.7203, 0.9822, 0.1356], ["O", 0.2731, 0.8183, 0.301], ["O", 0.9233, 0.9459, 0.2685], ["O", 0.0654, 0.9088, 0.857], ["O", 0.2315, 0.7627, 0.9634]]}, "structure_after_r2scan": {"lattice_angstrom": [[11.882, -0.271, -0.26], [-0.271, 11.789, -0.284], [-0.26, -0.284, 11.877]], "sites_fractional": [["O", 0.5664, 0.0917, 0.2647], ["Nd", 0.9166, 0.5729, 0.637], ["Nd", 0.2726, 0.375, 0.3172], ["O", 0.2129, 0.1062, 0.9043], ["Nd", 0.2307, 0.0835, 0.6198], ["O", 0.0293, 0.9068, 0.4728], ["Sc", 0.9037, 0.1699, 0.6112], ["Nd", 0.3361, 0.8416, 0.1126], ["O", 0.3378, 0.0318, 0.1776], ["Sc", 0.4314, 0.7464, 0.6296], ["Nd", 0.2717, 0.6108, 0.8342], ["O", 0.8642, 0.111, 0.4556], ["O", 0.5204, 0.8449, 0.1905], ["O", 0.2765, 0.2712, 0.7251], ["O", 0.5431, 0.6794, 0.5181], ["Nd", 0.0342, 0.0783, 0.3693], ["O", 0.0679, 0.5118, 0.5513], ["O", 0.1544, 0.2185, 0.2255], ["Nd", 0.933, 0.7683, 0.3566], ["O", 0.1256, 0.6944, 0.4173], ["O", 0.2721, 0.3948, 0.521], ["Nd", 0.7901, 0.7151, 0.8606], ["O", 0.3087, 0.576, 0.3711], ["O", 0.9412, 0.5959, 0.984], ["O", 0.3883, 0.0279, 0.7452], ["O", 0.681, 0.3379, 0.1962], ["O", 0.3582, 0.4866, 0.9426], ["O", 0.3676, 0.8266, 0.5012], ["O", 0.5619, 0.8583, 0.682], ["Nd", 0.4537, 0.1472, 0.8929], ["Sc", 0.9755, 0.5604, 0.1471], ["Sc", 0.0393, 0.0701, 0.9057], ["O", 0.3982, 0.769, 0.8024], ["O", 0.6116, 0.5805, 0.1113], ["O", 0.396, 0.2406, 0.3459], ["O", 0.103, 0.4651, 0.2108], ["Sc", 0.3931, 0.3047, 0.6139], ["O", 0.3481, 0.6551, 0.1621], ["Nd", 0.6995, 0.7705, 0.1416], ["Sc", 0.5563, 0.0048, 0.1162], ["O", 0.0578, 0.2738, 0.9871], ["O", 0.9171, 0.1656, 0.1865], ["O", 0.9776, 0.7026, 0.7732], ["Sc", 0.1999, 0.8543, 0.4608], ["Nd", 0.0399, 0.7747, 0.9842], ["O", 0.4124, 0.4328, 0.202], ["Sc", 0.2181, 0.5735, 0.5101], ["Nd", 0.234, 0.3211, 0.9153], ["Nd", 0.448, 0.7251, 0.3516], ["O", 0.8685, 0.7244, 0.5401], ["Nd", 0.6885, 0.8076, 0.5433], ["Sc", 0.1995, 0.6566, 0.2645], ["O", 0.2205, 0.0245, 0.4314], ["Nd", 0.987, 0.8706, 0.6673], ["O", 0.9544, 0.069, 0.7374], ["O", 0.743, 0.1451, 0.6751], ["Sc", 0.7366, 0.4832, 0.1576], ["Sc", 0.5378, 0.8732, 0.8529], ["O", 0.5232, 0.2761, 0.7235], ["O", 0.0756, 0.0046, 0.0671], ["O", 0.5768, 0.1576, 0.0439], ["O", 0.838, 0.6116, 0.2267], ["Sc", 0.2246, 0.1184, 0.1015], ["Nd", 0.4994, 0.2636, 0.1922], ["O", 0.0641, 0.709, 0.1751], ["O", 0.9118, 0.3404, 0.6754], ["Nd", 0.5532, 0.0578, 0.643], ["O", 0.3483, 0.2346, 0.0465], ["Nd", 0.7099, 0.337, 0.7332], ["Nd", 0.7304, 0.0151, 0.3394], ["Sc", 0.0244, 0.2982, 0.1524], ["Nd", 0.9393, 0.4194, 0.8966], ["Nd", 0.1155, 0.3579, 0.6385], ["Nd", 0.2622, 0.9114, 0.8327], ["O", 0.619, 0.0358, 0.8376], ["O", 0.7327, 0.8145, 0.347], ["O", 0.8859, 0.4031, 0.0993], ["O", 0.5968, 0.9726, 0.4733], ["Nd", 0.4064, 0.0511, 0.3704], ["O", 0.6337, 0.7773, 0.9436], ["O", 0.7726, 0.3052, 0.9002], ["Sc", 0.9025, 0.9872, 0.1084], ["O", 0.0711, 0.1817, 0.5558], ["O", 0.7965, 0.8708, 0.7397], ["O", 0.7847, 0.5277, 0.7718], ["O", 0.4014, 0.1492, 0.5523], ["Nd", 0.7656, 0.2105, 0.0635], ["O", 0.3075, 0.6165, 0.6471], ["O", 0.4378, 0.9558, 0.9737], ["O", 0.8607, 0.8233, 0.0326], ["O", 0.8703, 0.0694, 0.9541], ["Sc", 0.7867, 0.034, 0.8033], ["O", 0.1887, 0.892, 0.6451], ["O", 0.1225, 0.4542, 0.8202], ["Sc", 0.4397, 0.5402, 0.0904], ["O", 0.7227, 0.9857, 0.1339], ["O", 0.276, 0.8162, 0.2977], ["O", 0.9187, 0.9394, 0.2675], ["O", 0.0667, 0.913, 0.8511], ["O", 0.2281, 0.7596, 0.9564]]}, "run_times": ["r²SCAN and HSE06 on the channel's crystal in our DFT code (4 atoms): 11 s on 16 vCPUs (Intel Xeon).", "melt, quench and vibrations of the glass with PET-MAD, 6 runs (100 atoms): 854 to 1,808 s each on 4 vCPUs (AMD EPYC, Intel Xeon).", "r²SCAN relaxation of the glass in our DFT code, 6 runs (100 atoms): 264 to 701 s each on 16 vCPUs (AMD EPYC, Intel Xeon).", "levels of the glass in our DFT code, once with HSE06 and twice with dielectric-dependent PBE0, 6 runs (100 atoms): 231 to 474 s each on 16 vCPUs (AMD EPYC, Intel Xeon).", "melt and quench of the insulator on the channel with PET-MAD, 10 runs (277 atoms): 620 to 1,529 s each on 16 vCPUs (AMD EPYC, Intel Xeon).", "r²SCAN relaxation of the stack in our DFT code, 10 runs (367 atoms): 399 to 919 s each on 16 vCPUs (AMD EPYC, Intel Xeon)."]}